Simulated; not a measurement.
{"series": "ZrO2 with n N on anion sites and n Cl on anion sites, in a cell of 32 formula units, stress-free", "what_changes": "the number n", "about": "These values are gathered from the members' own records, and the series may have further members that aren't given here. A pair of members is compared in the methods that have both. The methods disagree on it if two put it in opposite orders, each by more than any stated margin, and it's otherwise too close to tell if one is within that margin. Signs are counted likewise. A percentage is null where the mean size is within the margin. Agreement between methods doesn't show that they're right.", "quantities": [{"quantity": "the monoclinic (P2₁/c) phase's energy over the polar phase's, in meV per formula unit", "methods_and_checks": ["DFT, from structures that the learned potential PET-MAD proposed. Each semilocal functional has its own relaxations, and any other method is a single point on those of r²SCAN+rVV10. The nearest checks against measurements follow, for r²SCAN+rVV10. The tetragonal phase's energy over the monoclinic's at 0 K, against the heats of that change in hot HfO2 and ZrO2: 28% too high on 2 values (mark 30%); the change is 98% off. This missed our marks. Whether the dopants with which one lab found a high remanent polarisation (Y, La, Sr, Ba, Nd, Sm and Er) favour polar over monoclinic HfO2, at 6.25%, more than those with a low one (Al, Ga, In, Mg, Co and Ni): 42 of 42 pairs go the right way. This met our marks. The order within either group wasn't tested. Which way HfO2's phases move with more Y, Sr, Ba, Mg or Ce, against experiment: 5 of 6 go the right way. This met our marks. The wrong one is Mg's."], "members": [{"member": "n = 0 (Zr32O64)", "r²SCAN+rVV10": -34.2, "r²SCAN": -50.4, "PBEsol": -52.7, "LDA": -39.5, "HSE06": -62.7, "RPA@r²SCAN": -39.3}, {"member": "n = 1 (Zr32O62NCl)", "r²SCAN+rVV10": -38.9, "r²SCAN": -52.9, "PBEsol": -55.2, "LDA": -43.6, "HSE06": -63.4}, {"member": "n = 2 (Zr32O60N2Cl2)", "r²SCAN+rVV10": -45.0, "r²SCAN": -59.8, "PBEsol": -59.7, "LDA": -47.3, "HSE06": -70.2}], "agreement": {"margin": 2.0, "all methods": {"on_each_member's_sign": {"agree": 3, "disagree": 0}, "on_each_pair's_order": {"agree": 2, "disagree": 0, "too_close_to_tell": 1}}, "r²SCAN against r²SCAN+rVV10": {"on_each_member's_sign": {"agree": 3, "disagree": 0}, "on_each_pair's_order": {"agree": 3, "disagree": 0}, "mean_difference": -15.0, "mean_absolute_difference_as_percent_of_the_mean_size": 38.1, "mean_absolute_difference_in_changes_between_members_as_percent_of_their_mean_size": 20.4}, "PBEsol against r²SCAN+rVV10": {"on_each_member's_sign": {"agree": 3, "disagree": 0}, "on_each_pair's_order": {"agree": 3, "disagree": 0}, "mean_difference": -16.5, "mean_absolute_difference_as_percent_of_the_mean_size": 41.9, "mean_absolute_difference_in_changes_between_members_as_percent_of_their_mean_size": 35.2}, "LDA against r²SCAN+rVV10": {"on_each_member's_sign": {"agree": 3, "disagree": 0}, "on_each_pair's_order": {"agree": 3, "disagree": 0}, "mean_difference": -4.1, "mean_absolute_difference_as_percent_of_the_mean_size": 10.4, "mean_absolute_difference_in_changes_between_members_as_percent_of_their_mean_size": 27.8}, "HSE06 against r²SCAN+rVV10": {"on_each_member's_sign": {"agree": 3, "disagree": 0}, "on_each_pair's_order": {"agree": 2, "disagree": 0, "too_close_to_tell": 1}, "mean_difference": -26.1, "mean_absolute_difference_as_percent_of_the_mean_size": 66.2, "mean_absolute_difference_in_changes_between_members_as_percent_of_their_mean_size": 37.0}}}, {"quantity": "the tetragonal (P4₂/nmc) phase's energy over the polar phase's, in meV per formula unit", "methods_and_checks": ["DFT, from structures that the learned potential PET-MAD proposed. Each semilocal functional has its own relaxations, and any other method is a single point on those of r²SCAN+rVV10. The nearest checks against measurements follow, for r²SCAN+rVV10. The tetragonal phase's energy over the monoclinic's at 0 K, against the heats of that change in hot HfO2 and ZrO2: 28% too high on 2 values (mark 30%); the change is 98% off. This missed our marks. Whether the dopants with which one lab found a high remanent polarisation (Y, La, Sr, Ba, Nd, Sm and Er) favour polar over monoclinic HfO2, at 6.25%, more than those with a low one (Al, Ga, In, Mg, Co and Ni): 42 of 42 pairs go the right way. This met our marks. The order within either group wasn't tested. Which way HfO2's phases move with more Y, Sr, Ba, Mg or Ce, against experiment: 5 of 6 go the right way. This met our marks. The wrong one is Mg's."], "members": [{"member": "n = 0 (Zr32O64)", "r²SCAN+rVV10": 26.8, "r²SCAN": 30.4, "PBEsol": 26.0, "LDA": 10.1, "HSE06": 31.7, "RPA@r²SCAN": 24.3}, {"member": "n = 1 (Zr32O62NCl)", "note": "Its own record lists a doubt. Of the Hf and Zr that could have eight bonds in the tetragonal cell, fewer keep them in PBEsol (41%) than in r²SCAN+rVV10 (75%). So that cell has distorted there, and part of the difference between the functionals is one of structure.", "r²SCAN+rVV10": 40.0, "r²SCAN": 38.8, "LDA": 30.5, "HSE06": 38.6}, {"member": "n = 2 (Zr32O60N2Cl2)", "note": "Its own record lists a doubt. The cell that is listed as tetragonal is so only on average. It has distorted with the cell's own period, and only 59% of the Hf and Zr that could have eight bonds keep them. An undistorted tetragonal phase would lie higher.", "r²SCAN+rVV10": 29.0, "r²SCAN": 25.8, "PBEsol": 26.2, "LDA": 22.2, "HSE06": 25.2}]}, {"quantity": "the polar phase's gap, in eV", "methods_and_checks": ["DFT, from structures that the learned potential PET-MAD proposed. Each semilocal functional has its own relaxations, and any other method is a single point on those of r²SCAN+rVV10. The gap counts a defect's level. The nearest checks against measurements follow. The HSE06 gap, against a film of Hf0.5Zr0.5O2: 6% too high on 1 value (mark 10%). This met our marks."], "members": [{"member": "n = 0 (Zr32O64)", "r²SCAN+rVV10": 4.4, "r²SCAN": 4.4, "PBEsol": 3.87, "LDA": 3.9, "HSE06": 5.52, "G₀W₀@r²SCAN": 5.76}, {"member": "n = 1 (Zr32O62NCl)", "r²SCAN+rVV10": 4.11, "r²SCAN": 4.13, "PBEsol": 3.63, "LDA": 3.61, "HSE06": 5.12}, {"member": "n = 2 (Zr32O60N2Cl2)", "r²SCAN+rVV10": 3.92, "r²SCAN": 3.94, "PBEsol": 3.44, "LDA": 3.42, "HSE06": 4.9}], "agreement": {"margin": 0.03, "all methods": {"on_each_member's_sign": {"agree": 3, "disagree": 0}, "on_each_pair's_order": {"agree": 3, "disagree": 0}}, "r²SCAN against r²SCAN+rVV10": {"on_each_member's_sign": {"agree": 3, "disagree": 0}, "on_each_pair's_order": {"agree": 3, "disagree": 0}, "mean_difference": 0.0133, "mean_absolute_difference_as_percent_of_the_mean_size": 0.3, "mean_absolute_difference_in_changes_between_members_as_percent_of_their_mean_size": 4.2}, "PBEsol against r²SCAN+rVV10": {"on_each_member's_sign": {"agree": 3, "disagree": 0}, "on_each_pair's_order": {"agree": 3, "disagree": 0}, "mean_difference": -0.497, "mean_absolute_difference_as_percent_of_the_mean_size": 12.0, "mean_absolute_difference_in_changes_between_members_as_percent_of_their_mean_size": 10.4}, "LDA against r²SCAN+rVV10": {"on_each_member's_sign": {"agree": 3, "disagree": 0}, "on_each_pair's_order": {"agree": 3, "disagree": 0}, "mean_difference": -0.5, "mean_absolute_difference_as_percent_of_the_mean_size": 12.1, "mean_absolute_difference_in_changes_between_members_as_percent_of_their_mean_size": 0.0}, "HSE06 against r²SCAN+rVV10": {"on_each_member's_sign": {"agree": 3, "disagree": 0}, "on_each_pair's_order": {"agree": 3, "disagree": 0}, "mean_difference": 1.04, "mean_absolute_difference_as_percent_of_the_mean_size": 25.0, "mean_absolute_difference_in_changes_between_members_as_percent_of_their_mean_size": 29.2}}}, {"quantity": "the barrier to uniform reversal by the tetragonal structure, in meV per formula unit", "methods_and_checks": ["DFT, from structures that the learned potential PET-MAD proposed. Each semilocal functional has its own relaxations, and any other method is a single point on those of r²SCAN+rVV10. A barrier is its top over the starting state, so it leaves out the larger climb from any lower structure on the way. Barriers have no measured values. The nearest checks against measurements follow, for r²SCAN+rVV10. The steepest slope of a uniform reversal's energy against its polarisation, on the route where it's least, against the coercive fields along c of (111) HfO2 films with Ce, Y or Zr: 7.7 times as large on 5 values (mark 50%). This missed our marks. Films switch by nuclei and moving walls."], "members": [{"member": "n = 0 (Zr32O64)", "r²SCAN+rVV10": 42.2, "r²SCAN": 40.8, "PBEsol": 41.5, "LDA": 39.0, "HSE06": 41.1, "RPA@r²SCAN": 45.6}, {"member": "n = 1 (Zr32O62NCl)", "r²SCAN+rVV10": 48.4, "r²SCAN": 48.8, "PBEsol": 46.4, "LDA": 43.4, "HSE06": 49.9}, {"member": "n = 2 (Zr32O60N2Cl2)", "r²SCAN+rVV10": 76.4, "r²SCAN": 73.5, "PBEsol": 73.1, "LDA": 67.8, "HSE06": 74.4}], "agreement": {"margin": 2.0, "all methods": {"on_each_member's_sign": {"agree": 3, "disagree": 0}, "on_each_pair's_order": {"agree": 3, "disagree": 0}}, "r²SCAN against r²SCAN+rVV10": {"on_each_member's_sign": {"agree": 3, "disagree": 0}, "on_each_pair's_order": {"agree": 3, "disagree": 0}, "mean_difference": -1.3, "mean_absolute_difference_as_percent_of_the_mean_size": 2.8, "mean_absolute_difference_in_changes_between_members_as_percent_of_their_mean_size": 9.6}, "PBEsol against r²SCAN+rVV10": {"on_each_member's_sign": {"agree": 3, "disagree": 0}, "on_each_pair's_order": {"agree": 3, "disagree": 0}, "mean_difference": -2.0, "mean_absolute_difference_as_percent_of_the_mean_size": 3.6, "mean_absolute_difference_in_changes_between_members_as_percent_of_their_mean_size": 7.6}, "LDA against r²SCAN+rVV10": {"on_each_member's_sign": {"agree": 3, "disagree": 0}, "on_each_pair's_order": {"agree": 3, "disagree": 0}, "mean_difference": -5.6, "mean_absolute_difference_as_percent_of_the_mean_size": 10.1, "mean_absolute_difference_in_changes_between_members_as_percent_of_their_mean_size": 15.8}, "HSE06 against r²SCAN+rVV10": {"on_each_member's_sign": {"agree": 3, "disagree": 0}, "on_each_pair's_order": {"agree": 3, "disagree": 0}, "mean_difference": -0.533, "mean_absolute_difference_as_percent_of_the_mean_size": 2.8, "mean_absolute_difference_in_changes_between_members_as_percent_of_their_mean_size": 10.2}}}, {"quantity": "the barrier to uniform reversal across the cation planes, in meV per formula unit", "methods_and_checks": ["DFT, from structures that the learned potential PET-MAD proposed. Each semilocal functional has its own relaxations, and any other method is a single point on those of r²SCAN+rVV10. A barrier is its top over the starting state, so it leaves out the larger climb from any lower structure on the way. Barriers have no measured values. The nearest checks against measurements follow, for r²SCAN+rVV10. The steepest slope of a uniform reversal's energy against its polarisation, on the route where it's least, against the coercive fields along c of (111) HfO2 films with Ce, Y or Zr: 7.7 times as large on 5 values (mark 50%). This missed our marks. Films switch by nuclei and moving walls."], "members": [{"member": "n = 0 (Zr32O64)", "r²SCAN+rVV10": 129.1, "r²SCAN": 142.4, "PBEsol": 134.8, "LDA": 130.7, "HSE06": 163.8, "RPA@r²SCAN": 144.0}, {"member": "n = 1 (Zr32O62NCl)", "r²SCAN+rVV10": 117.8, "r²SCAN": 128.9, "PBEsol": 122.5, "LDA": 120.4, "HSE06": 147.9}, {"member": "n = 2 (Zr32O60N2Cl2)", "r²SCAN+rVV10": 110.3, "r²SCAN": 119.5, "PBEsol": 113.8, "LDA": 113.6, "HSE06": 136.2}], "agreement": {"margin": 2.0, "all methods": {"on_each_member's_sign": {"agree": 3, "disagree": 0}, "on_each_pair's_order": {"agree": 3, "disagree": 0}}, "r²SCAN against r²SCAN+rVV10": {"on_each_member's_sign": {"agree": 3, "disagree": 0}, "on_each_pair's_order": {"agree": 3, "disagree": 0}, "mean_difference": 11.2, "mean_absolute_difference_as_percent_of_the_mean_size": 9.4, "mean_absolute_difference_in_changes_between_members_as_percent_of_their_mean_size": 21.8}, "PBEsol against r²SCAN+rVV10": {"on_each_member's_sign": {"agree": 3, "disagree": 0}, "on_each_pair's_order": {"agree": 3, "disagree": 0}, "mean_difference": 4.63, "mean_absolute_difference_as_percent_of_the_mean_size": 3.9, "mean_absolute_difference_in_changes_between_members_as_percent_of_their_mean_size": 11.7}, "LDA against r²SCAN+rVV10": {"on_each_member's_sign": {"agree": 3, "disagree": 0}, "on_each_pair's_order": {"agree": 3, "disagree": 0}, "mean_difference": 2.5, "mean_absolute_difference_as_percent_of_the_mean_size": 2.1, "mean_absolute_difference_in_changes_between_members_as_percent_of_their_mean_size": 9.0}, "HSE06 against r²SCAN+rVV10": {"on_each_member's_sign": {"agree": 3, "disagree": 0}, "on_each_pair's_order": {"agree": 3, "disagree": 0}, "mean_difference": 30.2, "mean_absolute_difference_as_percent_of_the_mean_size": 25.4, "mean_absolute_difference_in_changes_between_members_as_percent_of_their_mean_size": 46.8}}}, {"quantity": "the barrier on the lowest free path found, in meV per formula unit", "methods_and_checks": ["DFT, from structures that the learned potential PET-MAD proposed. Each semilocal functional has its own relaxations, and any other method is a single point on those of r²SCAN+rVV10. A barrier is its top over the starting state, so it leaves out the larger climb from any lower structure on the way. On a free path the rows of atoms needn't reverse in step, so its barrier depends on the cell's size. The main method is r²SCAN+rVV10. The other methods have only the saddle that is highest in the main one. Barriers have no measured values. The nearest checks against measurements follow, for r²SCAN+rVV10. The steepest slope of a uniform reversal's energy against its polarisation, on the route where it's least, against the coercive fields along c of (111) HfO2 films with Ce, Y or Zr: 7.7 times as large on 5 values (mark 50%). This missed our marks. Films switch by nuclei and moving walls."], "members": [{"member": "n = 0 (Zr32O64)", "note": "Its rows are in step at its top.", "r²SCAN+rVV10": 42.2, "r²SCAN": 40.8, "PBEsol": 41.6, "LDA": 38.3, "HSE06": 40.9}, {"member": "n = 1 (Zr32O62NCl)", "r²SCAN+rVV10": 42.6, "r²SCAN": 40.9, "PBEsol": 39.6, "LDA": 33.2, "HSE06": 40.7}, {"member": "n = 2 (Zr32O60N2Cl2)", "r²SCAN+rVV10": 44.2, "r²SCAN": 48.2, "PBEsol": 44.3, "LDA": 44.9, "HSE06": 54.2}], "agreement": {"margin": 2.0, "all methods": {"on_each_member's_sign": {"agree": 3, "disagree": 0}, "on_each_pair's_order": {"agree": 0, "disagree": 0, "too_close_to_tell": 3}}, "r²SCAN against r²SCAN+rVV10": {"on_each_member's_sign": {"agree": 3, "disagree": 0}, "on_each_pair's_order": {"agree": 0, "disagree": 0, "too_close_to_tell": 3}, "mean_difference": 0.3, "mean_absolute_difference_as_percent_of_the_mean_size": 5.5, "mean_absolute_difference_in_changes_between_members_as_percent_of_their_mean_size": null}, "PBEsol against r²SCAN+rVV10": {"on_each_member's_sign": {"agree": 3, "disagree": 0}, "on_each_pair's_order": {"agree": 0, "disagree": 0, "too_close_to_tell": 3}, "mean_difference": -1.17, "mean_absolute_difference_as_percent_of_the_mean_size": 2.9, "mean_absolute_difference_in_changes_between_members_as_percent_of_their_mean_size": null}, "LDA against r²SCAN+rVV10": {"on_each_member's_sign": {"agree": 3, "disagree": 0}, "on_each_pair's_order": {"agree": 0, "disagree": 0, "too_close_to_tell": 3}, "mean_difference": -4.2, "mean_absolute_difference_as_percent_of_the_mean_size": 10.9, "mean_absolute_difference_in_changes_between_members_as_percent_of_their_mean_size": null}, "HSE06 against r²SCAN+rVV10": {"on_each_member's_sign": {"agree": 3, "disagree": 0}, "on_each_pair's_order": {"agree": 0, "disagree": 0, "too_close_to_tell": 3}, "mean_difference": 2.27, "mean_absolute_difference_as_percent_of_the_mean_size": 10.2, "mean_absolute_difference_in_changes_between_members_as_percent_of_their_mean_size": null}}}, {"quantity": "the polarisation that reverses by the tetragonal structure, in μC/cm²", "methods_and_checks": ["DFT, from structures that the learned potential PET-MAD proposed. Each semilocal functional has its own relaxations, and any other method is a single point on those of r²SCAN+rVV10. The nearest checks against measurements follow, for r²SCAN+rVV10. The polarisation by the tetragonal route, against spontaneous ones inferred from Y-doped HfO2 films: 12% off on 3 values (mark 20%). This met our marks. That polarisation, against √3 times the remanent one of (111) HfO2 films with Ce, Y or Zr: 2.1 times as large on 5 values (mark 20%); the changes are 46% off; 2 of 2 go the right way. This missed our marks. A remanent value counts only the part of a film that is polar and switches."], "members": [{"member": "n = 0 (Zr32O64)", "r²SCAN+rVV10": 53.7, "r²SCAN": 51.7, "PBEsol": 54.5, "LDA": 56.4}, {"member": "n = 1 (Zr32O62NCl)", "r²SCAN+rVV10": 52.4, "r²SCAN": 50.4, "PBEsol": 53.2, "LDA": 55.2}, {"member": "n = 2 (Zr32O60N2Cl2)", "r²SCAN+rVV10": 51.4, "r²SCAN": 49.4, "PBEsol": 52.2, "LDA": 54.1}], "agreement": {"margin": 0.3, "all methods": {"on_each_member's_sign": {"agree": 3, "disagree": 0}, "on_each_pair's_order": {"agree": 3, "disagree": 0}}, "r²SCAN against r²SCAN+rVV10": {"on_each_member's_sign": {"agree": 3, "disagree": 0}, "on_each_pair's_order": {"agree": 3, "disagree": 0}, "mean_difference": -2.0, "mean_absolute_difference_as_percent_of_the_mean_size": 3.8, "mean_absolute_difference_in_changes_between_members_as_percent_of_their_mean_size": 0.0}, "PBEsol against r²SCAN+rVV10": {"on_each_member's_sign": {"agree": 3, "disagree": 0}, "on_each_pair's_order": {"agree": 3, "disagree": 0}, "mean_difference": 0.8, "mean_absolute_difference_as_percent_of_the_mean_size": 1.5, "mean_absolute_difference_in_changes_between_members_as_percent_of_their_mean_size": 0.0}, "LDA against r²SCAN+rVV10": {"on_each_member's_sign": {"agree": 3, "disagree": 0}, "on_each_pair's_order": {"agree": 3, "disagree": 0}, "mean_difference": 2.73, "mean_absolute_difference_as_percent_of_the_mean_size": 5.2, "mean_absolute_difference_in_changes_between_members_as_percent_of_their_mean_size": 4.3}}}, {"quantity": "the polarisation that reverses across the cation planes, in μC/cm²", "methods_and_checks": ["DFT, from structures that the learned potential PET-MAD proposed. Each semilocal functional has its own relaxations, and any other method is a single point on those of r²SCAN+rVV10. The nearest checks against measurements follow, for r²SCAN+rVV10. The polarisation by the tetragonal route, against spontaneous ones inferred from Y-doped HfO2 films: 12% off on 3 values (mark 20%). This met our marks. That polarisation, against √3 times the remanent one of (111) HfO2 films with Ce, Y or Zr: 2.1 times as large on 5 values (mark 20%); the changes are 46% off; 2 of 2 go the right way. This missed our marks. A remanent value counts only the part of a film that is polar and switches."], "members": [{"member": "n = 0 (Zr32O64)", "r²SCAN+rVV10": 66.5, "r²SCAN": 67.8, "PBEsol": 66.2, "LDA": 66.1}, {"member": "n = 1 (Zr32O62NCl)", "r²SCAN+rVV10": 64.3, "r²SCAN": 65.7, "PBEsol": 64.1, "LDA": 63.9}, {"member": "n = 2 (Zr32O60N2Cl2)", "r²SCAN+rVV10": 62.4, "r²SCAN": 63.9, "PBEsol": 62.4, "LDA": 62.2}], "agreement": {"margin": 0.3, "all methods": {"on_each_member's_sign": {"agree": 3, "disagree": 0}, "on_each_pair's_order": {"agree": 3, "disagree": 0}}, "r²SCAN against r²SCAN+rVV10": {"on_each_member's_sign": {"agree": 3, "disagree": 0}, "on_each_pair's_order": {"agree": 3, "disagree": 0}, "mean_difference": 1.4, "mean_absolute_difference_as_percent_of_the_mean_size": 2.2, "mean_absolute_difference_in_changes_between_members_as_percent_of_their_mean_size": 4.9}, "PBEsol against r²SCAN+rVV10": {"on_each_member's_sign": {"agree": 3, "disagree": 0}, "on_each_pair's_order": {"agree": 3, "disagree": 0}, "mean_difference": -0.167, "mean_absolute_difference_as_percent_of_the_mean_size": 0.3, "mean_absolute_difference_in_changes_between_members_as_percent_of_their_mean_size": 7.3}, "LDA against r²SCAN+rVV10": {"on_each_member's_sign": {"agree": 3, "disagree": 0}, "on_each_pair's_order": {"agree": 3, "disagree": 0}, "mean_difference": -0.333, "mean_absolute_difference_as_percent_of_the_mean_size": 0.5, "mean_absolute_difference_in_changes_between_members_as_percent_of_their_mean_size": 4.9}}}]}